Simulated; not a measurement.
{"material": "TiN(001) on CeO₂(110) (fluorite structure)", "family": "metal films on oxides and halides", "design": {"metal": "TiN(001)", "substrate": "CeO2(110)"}, "interface": "TiN(001) on CeO₂(110) (fluorite structure)", "metal_structure": "rock salt", "model": "A clean film on a clean face, at 0 K. It is strained to a common cell with at least six of its atoms to a layer, and never to a smaller one or a multiple of that, even where the two lattices match, so it usually meets the face at many different sites. The work of adhesion is the work to part them, or twice the metal's surface energy if that is less. The contact angle follows from it by the Young–Dupré equation.", "method": "r²SCAN+rVV10 with PAW at 450 eV, in the DFT code. The learned potential PET-MAD searched for the face's reconstruction and the film's placing, and DFT relaxed the lowest that it found, with the ceramic's lower half held and the film's outer layers rigid. There is no dipole correction. Each material's crystal and surface energy, and an insulator's band edges, were calculated once beforehand, and aren't among this design's timed runs.", "check_against_measurements": {"summary": "The work of adhesion was compared with published wetting, mostly read at second hand (Harding 1970, Ogino 1973, Li 1992, Gladkikh 2015, and others). Nearly all is of liquid drops, whose works were divided by 0.78, the median ratio of the liquids' measured tensions to the calculated surface energies. On 46 pairs, changes were 0.73 J/m² off, against 0.84 for predicting none, but changes of substrate alone were no better than predicting none, and Fe, Co and Ni on silica came out about 1 J/m² too low. So the least change is supported only for a change of metal. A single contact angle, fitted to all pairs, does better, at 0.60. Pairs that reacted in the laboratory were left out, though some are allowed here, such as Ti on MgO. The angle was not scored, and the height and the barrier are unchecked. Three pairs that were found later, on Y₂O₃ and BaTiO₃, were missed by 0.4 to 0.6 J/m², and leave those figures nearly as they are. Only 16 of the listed crystals were compared, so the rest are unchecked, as are films of Sb, Bi and compounds.", "properties": {"work of adhesion": {"bar": "missed, with an error in a change of 0.73 J/m² where at most 0.45 was allowed, and 73% of signs right where 80% were needed", "least_change_taken_as_resolved": "0.8 J/m²"}}, "failed": {"a work of adhesion's change between two substrates": "an error in a change of 0.68 J/m², against a bar of 0.45 and 0.60 for predicting no change"}}, "warnings": ["A barrier below about 1 eV may be no barrier at all, since r²SCAN's Fermi level stops near its own conduction edge, which lies up to 0.8 eV below HSE06's.", "There is no Hubbard U, and no spin unless the metal is a magnet, so electrons that pass to the oxide's cations are poorly described.", "The film is perfectly ordered, and none of its elements is let gather at a face. Its contact angle is only formal."], "work_of_adhesion_J_per_m2": 1.97, "work_to_part_J_per_m2": 1.97, "work_to_part_before_sides_relax_J_per_m2": 4.49, "work_to_part_by_PET_MAD_J_per_m2": 1.65, "given_back_as_sides_relax_J_per_m2": {"film": 0.9, "ceramic": 1.63}, "contact_angle_degrees": 84, "metal_surface_energy_J_per_m2": 1.78, "ceramic_surface_energy_mean_of_both_faces_J_per_m2": 1.46, "first_layer_above_highest_ceramic_atom_angstrom": 1.96, "first_layer_to_nearest_ceramic_atom": {"N–Ce": {"least_angstrom": 2.51, "mean_angstrom": 3.2, "film_atoms": 9, "film_atoms_near_the_least": 3, "near_means_within_angstrom": 0.35}, "N–O": {"least_angstrom": 2.69, "mean_angstrom": 2.82, "film_atoms": 9, "film_atoms_near_the_least": 9, "near_means_within_angstrom": 0.35}, "Ti–Ce": {"least_angstrom": 2.89, "mean_angstrom": 3.21, "film_atoms": 9, "film_atoms_near_the_least": 3, "near_means_within_angstrom": 0.35}, "Ti–O": {"least_angstrom": 1.78, "mean_angstrom": 2.09, "film_atoms": 9, "film_atoms_near_the_least": 7, "near_means_within_angstrom": 0.35}}, "in_the_top_angstrom_of_a_cell_of_the_bare_face": "2 O and 1 Ce", "area_angstrom2": 83.1, "film_principal_strains": [0.0476, -0.0123], "angle_as_laid_between_film_shortest_in_plane_bond_and_face_shortest_repeat_degrees": 35.3, "k_mesh": [4, 2, 1], "electron_barrier_with_HSE06_edges_eV": 0.66, "ceramic_HSE06_gap_on_its_mesh_eV": 3.7, "barrier_range_over_the_middle_atoms_eV": 1.07, "barrier_definition": "The bulk's HSE06 conduction edge, lined up on the electrostatic potential at the slab's middle atoms, less the slab's r²SCAN+rVV10 Fermi level. The range is the span of those atoms' line-ups. That span is between single sites of a thin, relaxed slab, and isn't the mean's error. In 173 test designs the innermost atoms alone moved the mean by at most about 0.25 eV.", "bulk_HSE06_and_r2SCAN_edges_seconds_on_16_CPUs": 5, "structure_relaxed_by_PET_MAD": {"cell_angstrom": [[3.833, 5.421, 0.0], [-11.5, 5.421, 0.0], [0.0, 0.0, 27.491]], "elements": ["Ce", "Ce", "Ce", "Ce", "O", "O", "O", "O", "O", "O", "O", "O", "Ce", "Ce", "Ce", "Ce", "O", "O", "O", "O", "O", "O", "O", "O", "Ce", "Ce", "Ce", "Ce", "O", "O", "O", "O", "O", "O", "O", "O", "Ce", "Ce", "Ce", "Ce", "O", "O", "O", "O", "O", "O", "O", "O", "Ce", "Ce", "Ce", "Ce", "O", "O", "O", "O", "O", "O", "O", "O", "Ti", "Ti", "Ti", "Ti", "Ti", "Ti", "Ti", "Ti", "Ti", "N", "N", "N", "N", "N", "N", "N", "N", "N", "Ti", "Ti", "Ti", "Ti", "Ti", "Ti", "Ti", "Ti", "Ti", "N", "N", "N", "N", "N", "N", "N", "N", "N", "Ti", "Ti", "Ti", "Ti", "Ti", "Ti", "Ti", "Ti", "Ti", "N", "N", "N", "N", "N", "N", "N", "N", "N", "Ti", "Ti", "Ti", "Ti", "Ti", "Ti", "Ti", "Ti", "Ti", "N", "N", "N", "N", "N", "N", "N", "N", "N"], "positions_angstrom": [[-5.751, 8.132, 5.626], [-1.918, 8.132, 5.626], [1.916, 2.711, 5.626], [-1.918, 2.711, 5.626], [-7.665, 6.851, 5.5], [-3.831, 6.851, 5.5], [0.002, 1.43, 5.5], [0.002, 6.851, 5.5], [-7.666, 9.419, 5.504], [-7.666, 3.998, 5.504], [0.0, 3.998, 5.504], [-3.833, 3.998, 5.504], [-7.666, 5.421, 7.311], [-3.832, 5.421, 7.311], [-11.499, 5.421, 7.311], [0.001, 5.421, 7.311], [-5.75, 9.478, 7.382], [-5.75, 4.057, 7.382], [1.917, 4.057, 7.382], [-1.916, 4.057, 7.382], [-5.75, 6.783, 7.381], [-1.916, 6.783, 7.381], [-9.583, 6.783, 7.381], [-1.916, 1.362, 7.381], [-5.75, 8.132, 9.304], [-5.75, 2.71, 9.304], [1.917, 2.71, 9.304], [-1.917, 2.71, 9.304], [-7.666, 6.776, 9.305], [-3.833, 6.776, 9.305], [0.0, 1.355, 9.305], [0.0, 6.776, 9.305], [-7.666, 9.487, 9.305], [-7.666, 4.066, 9.305], [0.0, 4.066, 9.305], [-3.833, 4.066, 9.305], [-7.788, 5.351, 11.109], [-3.776, 5.455, 11.143], [3.822, 5.39, 11.17], [0.075, 5.5, 11.165], [-5.814, 9.417, 11.333], [-5.729, 4.036, 11.322], [1.923, 4.069, 11.252], [-1.861, 4.142, 11.187], [-5.792, 6.686, 11.192], [-1.921, 6.855, 11.451], [-9.612, 6.733, 11.216], [-1.869, 1.39, 11.304], [-6.091, 7.721, 13.08], [-5.689, 2.95, 13.141], [-9.622, 8.07, 13.043], [-1.611, 2.95, 13.057], [-7.787, 9.194, 13.595], [-8.014, 3.022, 13.599], [0.347, 4.277, 13.565], [-2.555, 4.957, 13.679], [-8.144, 6.34, 13.551], [-5.364, 5.435, 13.675], [0.06, 1.387, 13.561], [0.344, 7.516, 13.614], [-4.492, 11.577, 15.449], [-4.779, 8.567, 15.705], [-1.532, 10.937, 15.506], [-7.566, 12.14, 15.528], [-7.884, 9.233, 15.573], [-10.669, 12.777, 15.657], [-7.161, 15.239, 15.509], [-13.485, 13.335, 15.996], [-10.144, 15.84, 15.471], [-3.19, 9.772, 15.742], [-3.65, 6.747, 15.764], [-11.857, 14.568, 15.742], [-6.18, 10.398, 15.644], [-2.737, 12.814, 15.614], [-9.271, 10.974, 15.639], [-5.807, 13.396, 15.556], [-12.282, 11.56, 15.734], [-8.897, 13.963, 15.599], [-2.831, 12.806, 17.735], [-3.278, 9.84, 17.814], [-3.728, 6.725, 17.836], [-5.817, 13.389, 17.708], [-6.233, 10.398, 17.737], [-8.807, 13.96, 17.733], [-9.228, 10.962, 17.734], [-11.751, 14.606, 17.824], [-12.187, 11.497, 17.812], [-4.529, 11.603, 17.706], [-4.953, 8.577, 17.761], [-1.563, 10.981, 17.77], [-7.522, 12.179, 17.698], [-7.938, 9.174, 17.708], [-10.515, 12.766, 17.746], [-7.1, 15.165, 17.707], [-13.484, 13.373, 17.87], [-10.079, 15.773, 17.77], [-4.539, 11.575, 19.879], [-4.965, 8.563, 19.879], [-1.558, 10.973, 19.879], [-7.521, 12.177, 19.879], [-7.947, 9.166, 19.879], [-10.502, 12.78, 19.879], [-7.095, 15.189, 19.879], [-13.484, 13.382, 19.879], [-10.076, 15.791, 19.879], [-3.262, 9.768, 19.879], [-3.687, 6.756, 19.879], [-11.78, 14.587, 19.879], [-6.243, 10.37, 19.879], [-2.836, 12.78, 19.879], [-9.224, 10.973, 19.879], [-5.817, 13.382, 19.879], [-12.206, 11.575, 19.879], [-8.798, 13.984, 19.879], [-2.836, 12.78, 21.991], [-3.262, 9.768, 21.991], [-3.687, 6.756, 21.991], [-5.817, 13.382, 21.991], [-6.243, 10.37, 21.991], [-8.798, 13.984, 21.991], [-9.224, 10.973, 21.991], [-11.78, 14.587, 21.991], [-12.206, 11.575, 21.991], [-4.539, 11.575, 21.991], [-4.965, 8.563, 21.991], [-1.558, 10.973, 21.991], [-7.521, 12.177, 21.991], [-7.947, 9.166, 21.991], [-10.502, 12.78, 21.991], [-7.095, 15.189, 21.991], [-13.484, 13.382, 21.991], [-10.076, 15.791, 21.991]]}, "structure_relaxed_by_DFT": {"cell_angstrom": [[3.833, 5.421, 0.0], [-11.5, 5.421, 0.0], [0.0, 0.0, 27.491]], "elements": ["Ce", "Ce", "Ce", "Ce", "O", "O", "O", "O", "O", "O", "O", "O", "Ce", "Ce", "Ce", "Ce", "O", "O", "O", "O", "O", "O", "O", "O", "Ce", "Ce", "Ce", "Ce", "O", "O", "O", "O", "O", "O", "O", "O", "Ce", "Ce", "Ce", "Ce", "O", "O", "O", "O", "O", "O", "O", "O", "Ce", "Ce", "Ce", "Ce", "O", "O", "O", "O", "O", "O", "O", "O", "Ti", "Ti", "Ti", "Ti", "Ti", "Ti", "Ti", "Ti", "Ti", "N", "N", "N", "N", "N", "N", "N", "N", "N", "Ti", "Ti", "Ti", "Ti", "Ti", "Ti", "Ti", "Ti", "Ti", "N", "N", "N", "N", "N", "N", "N", "N", "N", "Ti", "Ti", "Ti", "Ti", "Ti", "Ti", "Ti", "Ti", "Ti", "N", "N", "N", "N", "N", "N", "N", "N", "N", "Ti", "Ti", "Ti", "Ti", "Ti", "Ti", "Ti", "Ti", "Ti", "N", "N", "N", "N", "N", "N", "N", "N", "N"], "positions_angstrom": [[-5.751, 8.132, 5.626], [-1.918, 8.132, 5.626], [1.916, 2.711, 5.626], [-1.918, 2.711, 5.626], [-7.665, 6.851, 5.5], [-3.831, 6.851, 5.5], [0.002, 1.43, 5.5], [0.002, 6.851, 5.5], [-7.666, 9.419, 5.504], [-7.666, 3.998, 5.504], [0.0, 3.998, 5.504], [-3.833, 3.998, 5.504], [-7.666, 5.421, 7.311], [-3.832, 5.421, 7.311], [-11.499, 5.421, 7.311], [0.001, 5.421, 7.311], [-5.75, 9.478, 7.382], [-5.75, 4.057, 7.382], [1.917, 4.057, 7.382], [-1.916, 4.057, 7.382], [-5.75, 6.783, 7.381], [-1.916, 6.783, 7.381], [-9.583, 6.783, 7.381], [-1.916, 1.362, 7.381], [-5.75, 8.132, 9.304], [-5.75, 2.71, 9.304], [1.917, 2.71, 9.304], [-1.917, 2.71, 9.304], [-7.666, 6.776, 9.305], [-3.833, 6.776, 9.305], [0.0, 1.355, 9.305], [0.0, 6.776, 9.305], [-7.666, 9.487, 9.305], [-7.666, 4.066, 9.305], [0.0, 4.066, 9.305], [-3.833, 4.066, 9.305], [-7.77, 5.363, 11.12], [-3.772, 5.456, 11.141], [3.823, 5.391, 11.168], [0.066, 5.489, 11.164], [-5.807, 9.421, 11.357], [-5.726, 4.056, 11.293], [1.924, 4.07, 11.251], [-1.86, 4.125, 11.188], [-5.792, 6.709, 11.204], [-1.907, 6.859, 11.436], [-9.611, 6.74, 11.214], [-1.869, 1.387, 11.313], [-6.048, 7.79, 13.072], [-5.664, 2.977, 13.113], [-9.615, 8.071, 13.037], [-1.627, 2.912, 13.044], [-7.776, 9.219, 13.575], [-7.9, 3.008, 13.588], [0.318, 4.282, 13.531], [-2.606, 4.948, 13.65], [-8.115, 6.332, 13.518], [-5.353, 5.427, 13.66], [0.055, 1.374, 13.541], [0.309, 7.487, 13.634], [-4.466, 11.561, 15.407], [-4.787, 8.569, 15.689], [-1.53, 10.938, 15.472], [-7.547, 12.123, 15.49], [-7.897, 9.234, 15.539], [-10.668, 12.78, 15.622], [-7.196, 15.262, 15.464], [-13.49, 13.338, 15.956], [-10.168, 15.856, 15.422], [-3.197, 9.791, 15.742], [-3.661, 6.747, 15.771], [-11.855, 14.577, 15.748], [-6.177, 10.4, 15.639], [-2.739, 12.812, 15.613], [-9.278, 10.974, 15.641], [-5.806, 13.393, 15.543], [-12.295, 11.555, 15.732], [-8.901, 13.97, 15.597], [-2.837, 12.811, 17.698], [-3.297, 9.884, 17.783], [-3.726, 6.704, 17.818], [-5.82, 13.388, 17.659], [-6.248, 10.411, 17.707], [-8.812, 13.962, 17.692], [-9.224, 10.96, 17.703], [-11.755, 14.624, 17.802], [-12.179, 11.469, 17.786], [-4.544, 11.614, 17.684], [-4.951, 8.583, 17.734], [-1.568, 10.987, 17.751], [-7.531, 12.184, 17.666], [-7.941, 9.178, 17.676], [-10.526, 12.765, 17.717], [-7.097, 15.162, 17.677], [-13.488, 13.379, 17.826], [-10.08, 15.774, 17.748], [-4.544, 11.579, 19.846], [-4.97, 8.567, 19.846], [-1.562, 10.976, 19.846], [-7.525, 12.181, 19.846], [-7.951, 9.17, 19.846], [-10.507, 12.784, 19.846], [-7.099, 15.193, 19.846], [-13.488, 13.386, 19.846], [-10.081, 15.795, 19.846], [-3.266, 9.772, 19.847], [-3.692, 6.76, 19.847], [-11.784, 14.59, 19.847], [-6.247, 10.374, 19.847], [-2.84, 12.784, 19.847], [-9.229, 10.976, 19.847], [-5.822, 13.386, 19.847], [-12.21, 11.579, 19.847], [-8.803, 13.988, 19.847], [-2.84, 12.784, 21.959], [-3.266, 9.772, 21.959], [-3.692, 6.76, 21.959], [-5.822, 13.386, 21.959], [-6.247, 10.374, 21.959], [-8.803, 13.988, 21.959], [-9.229, 10.976, 21.959], [-11.784, 14.59, 21.959], [-12.21, 11.579, 21.959], [-4.544, 11.579, 21.959], [-4.97, 8.567, 21.959], [-1.562, 10.976, 21.959], [-7.525, 12.181, 21.959], [-7.951, 9.17, 21.959], [-10.507, 12.784, 21.959], [-7.099, 15.193, 21.959], [-13.488, 13.386, 21.959], [-10.081, 15.795, 21.959]]}, "notes_on_the_results": {"warnings": ["The ceramic's top, from which the height is taken, is at its highest O, and 0.55 Å above the bare face's. Of the atoms in its outer 1 Å, 8 of 8 O have risen by 0.41 to 0.55 Å and 1 of 4 Ce has risen by 0.13 Å. The rest have kept their heights within 0.1 Å."]}, "run_times": ["search of a film's placings with PET-MAD (132 atoms): 224 s on 16 vCPUs (AMD EPYC).", "r²SCAN+rVV10 relaxation of a slab, 4 runs (60 to 132 atoms): 165 to 4,835 s each on 16 vCPUs (AMD EPYC).", "r²SCAN+rVV10 relaxation of a slab, 2 runs (72 atoms): 35 to 281 s each on 16 vCPUs (AMD EPYC).", "r²SCAN+rVV10 levels of a slab (132 atoms): 637 s on 16 vCPUs (AMD EPYC)."]}